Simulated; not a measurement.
{"formula": "MgNiCu2", "space_group": "P4/mmm", "property": "plasma frequency and Fermi velocity", "method": {"name": "r²SCAN", "program": "The DFT code and BoltzTraP2 26.3.1", "known_error": "In our tests on 28 metals, its plasma frequencies missed the measured ones by 13% in the median and were mostly too high, most of all in the magnets Fe and FeSn, at 1.7 and 2.6 times the measured."}, "notes": ["BoltzTraP2 interpolated the bands from 900 irreducible k-points. The sums over the Fermi surface are at 300 K, without spin–orbit coupling. The plasma frequency is Drude's, unscreened. All electrons are taken to have one mean free path λ, which isn't calculated. Correlations that make electrons heavier are left out."], "structure": {"cell": {"a": 3.644, "c": 3.719}, "sites": [["Mg", "1a", 0, 0, 0], ["Ni", "1c", 0.5, 0.5, 0], ["Cu", "2e", 0, 0.5, 0.5]], "relaxed_in": "r²SCAN", "starting_structure": "a calculated one from the Alexandria database"}, "values": {"plasma_frequency_eV": 5.62, "rms_fermi_velocity_1e5_m_per_s": 8.11, "resistivity_times_mean_free_path_1e-16_ohm_m2": 13.1, "lowest_plasma_frequency_eV": 4.34, "highest_plasma_frequency_eV": 6.16, "resistivity_times_mean_free_path_along_best_axis_1e-16_ohm_m2": 11.0, "resistivity_times_mean_free_path_along_worst_axis_1e-16_ohm_m2": 20.9}, "ground_state": {"method": "r²SCAN", "program": "dft", "energy_above_hull_meV_per_atom": 53, "magnetic_order": "none"}, "notes_on_the_results": {"notes": ["The plasma frequency is 6.16 eV in the ab plane and 4.34 along c, with a root mean square of 5.62. On their own k-mesh, these sums have 0.23 states per eV and atom at the Fermi level.", "The resistivity times λ is 11.0 × 10⁻¹⁶ Ω m² in the ab plane and 20.9 along c, with a harmonic mean of 13.1."]}, "run_times": {"this_property": ["r²SCAN single point with band energies, 5 runs (4 atoms, 864 k-points): from 8 s (bands at 150 k-points) to 13 s (bands at 320 k-points) on 4 vCPUs (AMD EPYC), summing to 55 s.", "BoltzTraP2, band interpolation and Boltzmann transport, 3 runs (4 atoms, 3 bands): from 6 s (150 irreducible k-points) to 11 s (900 irreducible k-points) on 4 vCPUs (AMD EPYC), summing to 24 s.", "Together these used 5.3 vCPU-minutes."]}}